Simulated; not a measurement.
{"formula": "YRu2Al2B", "space_group": "P4/mmm", "property": "phonon-limited electrical resistivity", "method": {"name": "Harmonic phonons and their coupling to the electrons by linear response in r²SCAN, without spin–orbit coupling, and then the Boltzmann equation, whose result our own script scales to the converged plasma energy", "program": "dft", "known_error": "In our tests it gave 0.35 to 1.6 times the measured resistivities of 37 compounds, and typically 0.85 times."}, "notes": ["The mesh of phonons stands for a supercell 13 Å wide. The electrons' smearing of 0.4 eV, with which the phonons were calculated, can hide a weak charge-density wave. For the sums over the Fermi surface, the phonons and their coupling were interpolated onto a much denser mesh.", "The resistivity that is given without an axis is the inverse of the conductivity's mean over directions, the mean free path is a mean too, and the plasma energy a root mean square.", "In our tests on 20 superconductors, λ in r²SCAN was typically 1.5 times the value inferred from experiment."], "caution": "Some of these results are doubtful; see the notes after them.", "structure": {"cell": {"a": 4.175, "c": 5.44}, "sites": [["Y", "1a", 0, 0, 0], ["Ru", "2e", 0, 0.5, 0.5], ["Al", "2h", 0.5, 0.5, 0.2403], ["B", "1b", 0, 0, 0.5]], "relaxed_in": "r²SCAN", "starting_structure": "a calculated one, made by putting other elements into a structure from the Materials Project or the Crystallography Open Database and relaxing it with the learned potential PET-OMat"}, "values": {"resistivity_300K_microohm_cm": 26, "resistivity_by_axis_300K_microohm_cm": {"a": 29, "c": 23}, "resistivity_rise_300K_percent_per_K": 0.38, "resistivity_77K_microohm_cm": 3.8, "resistivity_of_8nm_wire_along_best_of_three_axes_300K_microohm_cm": 37, "current_weighted_mean_free_path_300K_nm": 6.7, "drude_lifetime_300K_fs": 12, "electronic_thermal_conductivity_by_wiedemann_franz_300K_W_per_m_K": 28, "plasma_energy_eV": 3.9, "plasma_energy_by_axis_eV": {"a": 3.7, "c": 4.2}, "root_mean_square_fermi_speed_1e6_m_per_s": 0.47, "states_of_both_spins_at_fermi_level_per_eV_per_atom": 0.42, "electron_phonon_coupling_lambda": 0.38, "transport_electron_phonon_coupling": 0.39, "phonon_energy_below_which_half_of_the_transport_coupling_lies_meV": 16, "phonon_energy_below_which_half_of_the_resistivity_at_77K_lies_meV": 14}, "ground_state": {"method": "r²SCAN", "program": "dft", "energy_above_hull_meV_per_atom": 3, "magnetic_order": "none"}, "notes_on_the_results": {"notes": ["The density of states is averaged over much less than 0.1 eV, and a mean over that range differs from it.", "In μΩ cm, the resistivity is 1207 times the transport coupling, λ_tr, over the square of the plasma energy in eV, times 0.92 for how fully 300 K excites the phonons, and times 0.93 for the rest: the current favours the states that scatter least, and the bands change within kT of the Fermi level. The rise with temperature and the value at 77 K are by Ziman's formula, which at 77 K lay 10 to 80% above the full Boltzmann equation in our tests.", "The wire is a square one along c, the best of three directions at right angles, whose walls scatter every electron diffusely. Wires in other directions may differ: in our two tests on cubic metals, they gave up to 7% more in NiAl, and about twice as much in ReO₃.", "The mean free path isn't scaled to the converged plasma energy, and its convergence with the mesh for the Fermi surface wasn't checked. With an eighth of the points on the mesh for the Fermi surface, the resistivity comes out within 1%, and the wire's differs by under 1%. The full mesh's density of states is within 3% of the converged one. The phonons' own mesh wasn't refined. The phonons were calculated directly at none of the wavevectors that would double the primitive cell, so an instability there could be missed."]}, "run_times": {"this_property": ["r²SCAN single point, 2 runs (6 atoms): 5 s (96 k-points) and 15 s (864 k-points) on 4 vCPUs (Intel Xeon).", "r²SCAN relaxation (6 atoms, 392 k-points, 3 steps): 14 s on 4 vCPUs (Intel Xeon).", "r²SCAN DFPT electron–phonon coupling with its ground state, Boltzmann resistivity and Eliashberg equations (6 atoms, 9×9×9 k-mesh, 3×3×3 q-mesh, 20×20×20 fine k- and q-mesh): 4.6 min on 60 vCPUs (Intel Xeon).", "Together these used 4.7 vCPU-hours."]}}